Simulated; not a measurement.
{"formula": "MgCdZn2Te4", "space_group": "I-42m", "property": "phonon spectrum", "method": {"name": "harmonic phonons by finite displacements in r²SCAN+rVV10", "program": "The DFT code for the forces and phonopy 4.13 for the interpolation, with our own scripts for the force constants and sums", "known_error": "In our tests of r²SCAN on insulators without moments, the highest optical frequency at Γ, without any longitudinal shift, was typically 1.3% from the measured one (91 crystals) and the entropy at 298 K 1.2% (62), with nine in ten within about 6 and 4%, but one soft polar mode was 30% too low."}, "notes": ["The force constants are from frozen waves at 4 distinct wavevectors, on a superlattice that is at least 12 Å across.", "The LO–TO splitting is from Born charges and ε∞ found by perturbation theory with r²SCAN.", "The optical frequencies at Γ are without the shift of the longitudinal modes.", "The sums over the modes are given whether or not the crystal survives to each temperature, and leave out anharmonicity and thermal expansion.", "An instability between the calculated wavevectors could be missed, as could a weak one to a uniform strain.", "The Debye temperature is that of a Debye spectrum with the same mean frequency, and can lie far from the usual one, which rests on the sound waves.", "The dispersion's lines are in the reciprocal axes of the conventional cell, and run from Γ up to the wave that doubles the primitive cell. A point with * is interpolated, which is least sure for the lowest branches, and can make a real mode imaginary. At ζ = 0 the longitudinal modes have their shift for that direction.", "Wavevectors q are in the reciprocal axes of the conventional cell.", "The values leave out spin–orbit coupling.", "The remaining notes are on the crystal's structure and ground state.", "The gap in r²SCAN+rVV10 is typically 20 to 30% too narrow, by our tests.", "With spin–orbit coupling a gap in r²SCAN+rVV10 is usually too narrow, so it needn't be nearer the real one than the gap without."], "structure": {"cell": {"a": 6.249, "c": 12.684}, "sites": [["Mg", "2a", 0, 0, 0], ["Cd", "2b", 0, 0, 0.5], ["Zn", "4d", 0, 0.5, 0.25], ["Te", "8i", 0.2469, 0.2469, 0.134]], "relaxed_in": "r²SCAN+rVV10", "starting_structure": "a calculated one from the Alexandria database"}, "values": {"has_imaginary_modes": false, "highest_frequency_cm-1": 286, "optical_frequencies_at_gamma_cm-1": [47, 47, 61, 62, 70, 70, 124, 126, 137, 144, 144, 158, 165, 165, 166, 168, 168, 173, 252, 252, 274], "highest_longitudinal_frequency_at_gamma_cm-1": 286, "frequencies_at_zone_boundary_cm-1": {"q = (1/2, 1/2, 0)": [35, 35, 37, 37, 43, 46, 62, 69, 105, 109, 124, 129, 148, 149, 160, 166, 167, 167, 169, 171, 174, 253, 258, 276], "q = (0, 0, 1)": [36, 36, 44, 44, 44, 52, 55, 55, 85, 92, 133, 136, 147, 147, 160, 163, 166, 166, 170, 170, 190, 256, 256, 285], "q = (1/2, 0, 1/2)": [39, 44, 46, 49, 58, 59, 69, 70, 88, 97, 120, 121, 150, 151, 155, 160, 160, 168, 168, 180, 181, 255, 260, 270]}, "dispersion_cm-1": {"(ζ, 0, 0)": {"ζ = 0": [0, 0, 0, 47, 47, 61, 62, 70, 70, 124, 126, 137, 144, 147, 158, 165, 165, 165, 168, 173, 184, 252, 264, 274], "ζ = 1/4*": [24, 29, 42, 49, 53, 58, 58, 69, 71, 118, 120, 131, 149, 151, 154, 159, 166, 167, 170, 173, 183, 253, 263, 271], "ζ = 1/2*": [40, 43, 44, 49, 58, 64, 65, 70, 84, 105, 110, 126, 149, 153, 154, 160, 160, 169, 170, 178, 181, 255, 261, 269], "ζ = 3/4*": [40, 41, 44, 51, 52, 55, 58, 61, 92, 94, 119, 130, 148, 151, 159, 159, 167, 169, 170, 175, 182, 256, 258, 277], "ζ = 1": [36, 36, 44, 44, 44, 52, 55, 55, 85, 92, 133, 136, 147, 147, 160, 163, 166, 166, 170, 170, 190, 256, 256, 285]}, "(ζ, ζ, 0)": {"ζ = 0": [0, 0, 0, 47, 47, 61, 62, 70, 70, 124, 126, 137, 144, 147, 158, 165, 165, 165, 168, 173, 184, 252, 264, 274], "ζ = 1/8*": [15, 21, 33, 47, 52, 58, 59, 69, 70, 122, 122, 134, 146, 150, 156, 161, 166, 168, 170, 170, 184, 252, 263, 272], "ζ = 1/4*": [27, 40, 46, 47, 54, 55, 64, 64, 70, 118, 122, 128, 148, 153, 155, 160, 167, 168, 168, 172, 181, 255, 260, 271], "ζ = 3/8*": [35, 39, 41, 43, 48, 50, 58, 69, 88, 119, 121, 127, 149, 149, 158, 164, 167, 167, 170, 171, 176, 256, 257, 273], "ζ = 1/2": [35, 35, 37, 37, 43, 46, 62, 69, 105, 109, 124, 129, 148, 149, 160, 166, 167, 167, 169, 171, 174, 253, 258, 276]}, "(0, 0, ζ)": {"ζ = 0": [0, 0, 0, 47, 47, 62, 62, 70, 70, 124, 126, 137, 144, 144, 160, 165, 165, 165, 168, 168, 189, 252, 252, 286], "ζ = 1/4*": [12, 12, 23, 47, 47, 60, 61, 68, 68, 125, 127, 133, 145, 145, 162, 165, 166, 166, 168, 168, 189, 252, 252, 286], "ζ = 1/2*": [24, 24, 44, 46, 46, 56, 57, 62, 62, 120, 129, 131, 146, 146, 163, 163, 167, 167, 167, 167, 189, 254, 254, 285], "ζ = 3/4*": [32, 32, 45, 45, 46, 54, 57, 57, 69, 106, 132, 134, 147, 147, 161, 163, 167, 167, 169, 169, 190, 255, 255, 285], "ζ = 1": [36, 36, 44, 44, 44, 52, 55, 55, 85, 92, 133, 136, 147, 147, 160, 163, 166, 166, 170, 170, 190, 256, 256, 285]}}, "density_of_states": {"bin_width_cm-1": 20, "percent_of_modes": [0, 7, 20, 8, 2, 7, 6, 14, 22, 2, 0, 0, 8, 4, 0]}, "mean_frequency_cm-1": 129, "mean_frequency_by_element_cm-1": {"Mg": 237, "Cd": 98, "Zn": 133, "Te": 108}, "debye_temperature_of_the_mean_frequency_K": 248, "widest_gap_cm-1": 62, "branch_groups": [{"branches": 12, "range_cm-1": [0, 137], "kinetic_energy_percent": {"Te": 66, "Zn": 17, "Cd": 14}}, {"branches": 9, "range_cm-1": [144, 190], "kinetic_energy_percent": {"Zn": 43, "Te": 42, "Cd": 15}}, {"branches": 3, "range_cm-1": [252, 286], "kinetic_energy_percent": {"Mg": 87, "Te": 12}}], "zero_point_energy_meV_per_atom": 24.0, "vibrational_free_energy_meV_per_atom": {"50 K": 23, "100 K": 16, "200 K": -11, "298 K": -49, "600 K": -209, "1000 K": -481}, "vibrational_entropy_J_per_K_mol_atoms": {"50 K": 7.7, "100 K": 17.9, "200 K": 32.4, "298 K": 41.8, "600 K": 58.8, "1000 K": 71.5}, "isochoric_heat_capacity_J_per_K_mol_atoms": {"50 K": 10.9, "100 K": 18.4, "200 K": 22.8, "298 K": 23.9, "600 K": 24.7, "1000 K": 24.9}, "isochoric_specific_heat_at_298_K_J_per_g_K": 0.246, "mean_on_site_force_constant_N_per_m": {"Mg": 87, "Cd": 82, "Zn": 79, "Te": 111}, "rms_displacement_along_one_axis_at_298_K_Å": {"Mg": 0.132, "Cd": 0.14, "Zn": 0.133, "Te": 0.117}, "rms_displacement_along_one_axis_at_0_K_Å": {"Mg": 0.062, "Cd": 0.047, "Zn": 0.051, "Te": 0.041}, "rms_displacement_by_axis_at_298_K_Å": {"Mg": {"c": 0.127, "perpendicular to c": 0.135}, "Cd": {"c": 0.134, "perpendicular to c": 0.143}, "Zn": {"c": 0.135, "perpendicular to c": 0.133}, "Te": {"c": 0.115, "perpendicular to c": 0.117}}}, "ground_state": {"method": "r²SCAN+rVV10", "program": "dft", "energy_above_hull_meV_per_atom": 17, "magnetic_order": "none"}, "notes_on_the_results": {"notes": ["The zone's boundary is listed only where a wave doubles the cell. The softest mode there has 52% of its kinetic energy on Te, 32% on Cd and 16% on Zn. Cd moves furthest."]}, "run_times": {"this_property": ["r²SCAN+rVV10 single point (8 atoms, 128 k-points): 20 s on 4 vCPUs (AMD EPYC).", "r²SCAN+rVV10 single point, 34 runs: from 11 s (8 atoms, 128 k-points) to 31 s (16 atoms, 64 k-points) on 16 vCPUs (AMD EPYC), summing to 11 min.", "r²SCAN DFPT permittivity and Born charges with their ground state (8 atoms, 75 k-points, 6×6×6 k-mesh for the density and further k-points of its own for the field's response): 36 s on 16 vCPUs (AMD EPYC).", "phonopy, phonon spectrum and thermal properties from given force constants (8 atoms): 2 s on 4 vCPUs (AMD EPYC).", "phonopy, phonon density of states from given force constants (8 atoms): 2 s on 4 vCPUs (AMD EPYC).", "phonopy, phonon dispersion from given force constants (8 atoms): 2 s on 4 vCPUs (AMD EPYC).", "Together these used 3.2 vCPU-hours."]}}